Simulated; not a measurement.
{"formula": "Ca2AgZn5", "space_group": "Cmcm", "property": "relaxed structure and formation energy", "method": {"name": "r²SCAN", "program": "dft", "known_error": "On alloys and other crystals with few anions or none in our tests, it missed measured formation enthalpies by 0.05 eV per atom and volumes by 1.5% on average. Its competing phases and elements may have used any of our builds. Put on one zero, their energies agreed within 0.13 meV per atom in nine of ten, but about one magnetic run in fifty ended in another state."}, "notes": ["A learned potential took the relaxation's first steps, and DFT finished it. No distortion of lower symmetry was looked for, except any that an order of spins or orbitals brings, so the crystal may be unstable against one.", "The hull is built from a list of measured and predicted phases of these elements, in the same method. Most of those were relaxed by a learned potential and then loosely by DFT, which in a few left the potential's cell as it was.", "In our tests the cohesive energies of 22 transition metals missed by 0.4 eV per atom on average, and a compound carries its elements' errors in proportion.", "The states at the Fermi level are averaged over about 0.1 eV.", "A label such as Ca1 counts that element's sites, in the structure's order.", "The formation energy is relative to fcc Ca, fcc Ag and hcp Zn.", "Our list of phases has no other structure of this formula, so none was compared."], "structure": {"cell": {"a": 4.341, "b": 16.172, "c": 9.057}, "sites": [["Ca", "4a", 0, 0, 0], ["Ca", "4c", 0, 0.1996, 0.25], ["Ag", "4c", 0, 0.5568, 0.25], ["Zn", "4c", 0, 0.3956, 0.25], ["Zn", "8f", 0, 0.1842, 0.6114], ["Zn", "8f", 0, 0.3436, 0.518]], "relaxed_in": "r²SCAN", "before_relaxation": {"source": "a calculated one from the Alexandria database", "space_group": "Cmcm", "cell": {"a": 4.384, "b": 16.341, "c": 9.207}, "sites": [["Ca", "4a", 0, 0, 0], ["Ca", "4c", 0, 0.1989, 0.25], ["Ag", "4c", 0, 0.5561, 0.25], ["Zn", "4c", 0, 0.395, 0.25], ["Zn", "8f", 0, 0.1856, 0.6122], ["Zn", "8f", 0, 0.3441, 0.5204]]}}, "values": {"formation_energy_eV_per_atom": -0.261, "energy_above_hull_meV_per_atom": 23, "cohesive_energy_eV_per_atom": 2.06, "band_gap_eV": 0.0, "states_at_fermi_level_per_eV_per_atom": 0.43, "unenhanced_sommerfeld_coefficient_mJ_per_K2_per_mol_of_atoms": 1.03, "density_g_per_cm3": 5.38, "volume_Å3_per_atom": 19.87, "magnetic_order": "none", "dimensions_of_bonding": 3, "is_polar": false, "nearest_neighbours_Å": {"Zn–Zn": 2.51, "Ag–Zn": 2.61, "Ca–Zn": 3.1}, "neighbours": {"Ca1": "10 Zn (2 at 3.14, 4 at 3.34 and 4 at 3.56 Å) and 4 Ag at 3.27 Å", "Ca2": "13 Zn at 3.10 to 3.36 Å and 2 Ag at 3.17 Å", "Ag": "3 Zn (1 at 2.61 and 2 at 2.65 Å) and 6 Ca (2 at 3.17 and 4 at 3.27 Å)", "Zn1": "6 Zn (2 at 2.57 and 4 at 2.82 Å), 1 Ag at 2.61 Å and 5 Ca (1 at 3.17 and 4 at 3.56 Å)", "Zn2": "6 Zn (3 at 2.51, 1 at 2.71 and 2 at 2.82 Å) and 4 Ca (2 at 3.13, 1 at 3.14 and 1 at 3.28 Å)", "Zn3": "4 Zn (2 at 2.51, 1 at 2.57 and 1 at 2.71 Å), 1 Ag at 2.65 Å and 5 Ca (2 at 3.10, 2 at 3.34 and 1 at 3.36 Å)"}, "shortest_distances_of_other_pairs_Å": {"Ca–Ca": 3.94}, "lowest_mixture_of_other_formulas": [{"formula": "CaZn5", "space_group": "P6/mmm", "share_of_atoms": 0.5, "formation_energy_eV_per_atom": -0.263, "structure_is_from": "the Materials Project"}, {"formula": "CaZn2", "space_group": "Imma", "share_of_atoms": 0.25, "formation_energy_eV_per_atom": -0.318, "structure_is_from": "the Materials Project"}, {"formula": "Ca2Ag3Zn", "space_group": "Cm", "share_of_atoms": 0.25, "formation_energy_eV_per_atom": -0.294, "structure_is_from": "OQMD"}], "energy_above_that_mixture_meV_per_atom": 23}, "notes_on_the_results": {"notes": ["The relaxed crystal is itself among the listed phases, one from Alexandria.", "No lower state came from starting with parallel spins."]}, "run_times": {"relaxation_and_ground_state": ["The learned potential PET-MAD, first guess at the structure, which DFT may not use (16 atoms): 13 s on 4 vCPUs (AMD EPYC).", "r²SCAN single point, 2 runs (16 atoms): 16 s (120 k-points, light settings) and 30 s (48 k-points, spin-polarised) on 4 vCPUs (AMD EPYC).", "r²SCAN single point, 3 runs (16 atoms): from 6 s (120 k-points, spin-polarised, light settings) to 14 s (270 k-points) on 16 vCPUs (AMD EPYC), summing to 30 s.", "r²SCAN relaxation, 2 runs (16 atoms): 15 s (144 k-points, 5 steps) and 23 s (270 k-points, 4 steps) on 16 vCPUs (AMD EPYC).", "r²SCAN single point with band energies (16 atoms, 160 k-points, bands at 133 k-points): 24 s on 16 vCPUs (AMD EPYC).", "Together these used 28 vCPU-minutes."]}}